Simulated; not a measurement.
{"formula": "CaY2CuAu2In3", "space_group": "Amm2", "property": "relaxed structure and formation energy", "method": {"name": "r²SCAN", "program": "our DFT code", "known_error": "On alloys and other crystals with few anions or none in our tests, it missed measured formation enthalpies by 0.05 eV per atom and volumes by 1.5% on average. Its competing phases and elements may have used any of our builds. Put on one zero, their energies agreed within 0.13 meV per atom in nine of ten, but about one magnetic run in fifty ended in another state."}, "notes": ["A learned potential took the relaxation's first steps, and DFT finished it. No distortion of lower symmetry was looked for, except any that an order of spins or orbitals brings, so the crystal may be unstable against one.", "The values with spin–orbit coupling rest on a further run, with no atom moved. All the others leave it out. In our tests on six compounds, our DFT code and VASP differed by 0.01 eV per atom on average in the coupling's effect on the formation energy.", "The hull is built from a list of measured and predicted phases of these elements, in the same method. Most of those were relaxed by a learned potential and then loosely by DFT, which in a few left the potential's cell as it was.", "In our tests the cohesive energies of 22 transition metals missed by 0.4 eV per atom on average, and a compound carries its elements' errors in proportion.", "The states at the Fermi level are averaged over about 0.1 eV.", "A label such as In1 counts that element's sites, in the structure's order.", "Our list of phases has no other structure of this formula, so none was compared."], "values": {"formation_energy_eV_per_atom": -0.732, "energy_above_hull_meV_per_atom": 0, "cohesive_energy_eV_per_atom": 3.87, "band_gap_eV": 0.0, "states_at_fermi_level_per_eV_per_atom": 0.45, "unenhanced_sommerfeld_coefficient_mJ_per_K2_per_mol_of_atoms": 1.06, "density_g_per_cm3": 8.45, "volume_Å3_per_atom": 22.26, "magnetic_order": "none", "formation_energy_with_spin_orbit_eV_per_atom": -0.749, "band_gap_with_spin_orbit_eV": 0.0, "states_at_fermi_level_with_spin_orbit_per_eV_per_atom": 0.45, "dimensions_of_bonding": 3, "is_polar": true, "nearest_neighbours_Å": {"Cu–In": 2.7, "Au–In": 2.95, "Y–Au": 3.02, "Ca–Au": 3.07}, "neighbours": {"Ca": "4 Au at 3.07 Å, 1 Cu at 3.21 Å and 6 In (2 at 3.29 and 4 at 3.35 Å)", "Y": "4 Au (2 at 3.02 and 2 at 3.03 Å), 1 Cu at 3.13 Å and 6 In (2 at 3.30, 2 at 3.36 and 2 at 3.38 Å)", "Cu": "6 In (2 at 2.70 and 4 at 2.72 Å), 2 Y at 3.13 Å and 1 Ca at 3.21 Å", "Au": "3 In (1 at 2.95, 1 at 2.98 and 1 at 2.99 Å), 4 Y (2 at 3.02 and 2 at 3.03 Å) and 2 Ca at 3.07 Å", "In1": "2 Cu at 2.70 Å (91° apart), 2 Au at 2.98 Å, 2 Ca at 3.29 Å, 2 In at 3.33 Å and 4 Y at 3.36 Å", "In2": "2 Cu at 2.72 Å, 2 Au at 2.95 and 2.99 Å, 2 In at 3.27 and 3.33 Å, 4 Y (2 at 3.30 and 2 at 3.38 Å) and 2 Ca at 3.35 Å"}, "shortest_distances_of_other_pairs_Å": {"Ca–Ca": 3.86, "Y–Y": 3.86, "Cu–Cu": 3.86, "Au–Au": 3.86}, "lowest_mixture_of_other_formulas": [{"formula": "YAuIn", "space_group": "P-62m", "share_of_atoms": 0.583, "formation_energy_eV_per_atom": -0.868, "structure_is_from": "the Materials Project"}, {"formula": "YCu4In", "space_group": "F-43m", "share_of_atoms": 0.167, "formation_energy_eV_per_atom": -0.304, "structure_is_from": "the Materials Project"}, {"formula": "CaIn", "space_group": "I4/mmm", "share_of_atoms": 0.13, "formation_energy_eV_per_atom": -0.586, "structure_is_from": "the Materials Project"}, {"formula": "Ca3Au3In", "space_group": "Pnma", "share_of_atoms": 0.065, "formation_energy_eV_per_atom": -0.821, "structure_is_from": "the Materials Project"}, {"formula": "CaIn2", "space_group": "P6_3/mmc", "share_of_atoms": 0.056, "formation_energy_eV_per_atom": -0.594, "structure_is_from": "the Materials Project"}], "energy_above_that_mixture_meV_per_atom": -13}, "structure": {"cell": {"a": 3.859, "b": 13.384, "c": 7.759}, "sites": [["Ca", "2a", 0, 0, 0], ["Y", "4d", 0, 0.2038, 0.3882], ["Cu", "2a", 0, 0, 0.5868], ["Au", "4e", 0.5, 0.1695, 0.0942], ["In", "2b", 0.5, 0, 0.3429], ["In", "4e", 0.5, 0.1222, 0.717]], "relaxed_in": "r²SCAN", "before_relaxation": {"source": "a calculated one from the Open Quantum Materials Database", "space_group": "Amm2", "cell": {"a": 3.866, "b": 13.543, "c": 7.826}, "sites": [["Ca", "2a", 0, 0, 0], ["Y", "4d", 0, 0.2012, 0.3957], ["Cu", "2a", 0, 0, 0.5939], ["Au", "4e", 0.5, 0.1684, 0.0986], ["In", "2b", 0.5, 0, 0.3462], ["In", "4e", 0.5, 0.1247, 0.7232]]}}, "notes_on_the_results": {"notes": ["The formation energy is relative to fcc Ca, hcp Y (ferromagnetic in r²SCAN, unlike the real metal; the moments lower that metal by about 40 meV per Y atom), fcc Cu, fcc Au and tetragonal In.", "No lower state came from starting with parallel or opposed spins."]}, "run_times": {"relaxation_and_ground_state": ["The learned potential PET-MAD, first guess at the structure, which DFT may not use (9 atoms): 15 s on 4 vCPUs (AMD EPYC).", "Our DFT code, r²SCAN single point, 7 runs (9 atoms): from 14 s (168 k-points, light settings) to 36 s (480 k-points) on 4 vCPUs (AMD EPYC), summing to 2.7 min.", "Our DFT code, r²SCAN single point, 5 runs (spin-polarised, light settings): from 12 s (9 atoms, 168 k-points) to 21 s (18 atoms, 90 k-points) on 16 vCPUs (AMD EPYC), summing to 91 s.", "Our DFT code, r²SCAN relaxation, 2 runs (9 atoms, 4 steps): 10 s (180 k-points) and 22 s (480 k-points) on 16 vCPUs (AMD EPYC).", "Our DFT code, r²SCAN single point with band energies (9 atoms, 224 k-points, bands at 205 k-points): 17 s on 16 vCPUs (AMD EPYC).", "Our DFT code, r²SCAN single point with density of states (9 atoms, 128 k-points, 1,024-point k-mesh for the density of states): 15 s on 16 vCPUs (AMD EPYC).", "Our DFT code, r²SCAN+SOC single point with density of states (9 atoms, 128 k-points, 1,024-point k-mesh for the density of states): 48 s on 16 vCPUs (AMD EPYC).", "Together these used 66 vCPU-minutes."]}}